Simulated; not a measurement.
{"formula": "Cu2MgO4", "space_group": "I4_1/a", "property": "point defect", "of": {"defect": "Cr on Mg's site"}, "method": {"name": "r²SCAN supercell at one k-point, searched from several starting structures in PBEsol, relaxed in VASP, given its energies by single points in our DFT code, corrected for its size, and set against HSE06's band edges", "program": "VASP 6.6.1 for the supercells' structures, with our DFT code for their energies, our DFT code for the band edges and the permittivity, and pydefect 0.10.1 for the correction", "known_error": "Twenty-nine levels of Ti to Cu, nearly all in tetrahedral semiconductors, were 0.2 eV from measured ones on average, but both in gaps of over 3.5 eV were 0.8 too high; formation energies were 0.5 eV off for Schottky and Frenkel pairs, nearly all in halides, and a like calculation of neutral oxygen vacancies was 0.8 eV off. All those tests but the oxygen vacancies' had VASP's energies for the supercells, and not our DFT code's. The cells weren't relaxed again in our DFT code, which would usually change the energies only slightly."}, "notes": ["Charges from +4 to 0 were calculated, in a supercell of 84 atoms whose images lie 9.7 Å apart. There, at one mean-value k-point, away from Γ, VASP relaxed 28 defect structures with PBEsol, and then, with r²SCAN, the best at each charge that the defect held. A relaxation stops, often at its first step in the second functional, once it is predicted to gain under 4 meV more in the first or 8 meV in the second, and that gain is counted. One that runs out of steps may have up to 50 meV left. The size correction (after Kumagai and Oba) uses a static permittivity of 11 to 24 by axis.", "Only the nearest neighbours are listed, so longer bonds may be left out.", "The remaining notes are on the crystal's structure and ground state.", "In our tests on oxides and fluorides of Cu or Ag that is beyond divalent, the gap in r²SCAN was typically 45 to 65% narrower than HSE06's, which may itself be too wide."], "caution": "Some of these results are doubtful; see the notes after them.", "values": {"host_band_gap_eV": 2.12, "stable_charges": [2, 1, 0], "further_charges_may_be_stable": true, "transition_levels": [{"charges": "+2/+1", "above_valence_band_eV": 1.72, "below_conduction_band_eV": 0.4}, {"charges": "+1/0", "above_valence_band_eV": null, "below_conduction_band_eV": null}], "formation_energy_with_fermi_level_at_valence_band_top_eV": {"+2": -0.44, "+1": 1.29, "0": null}, "formation_energy_with_fermi_level_in_mid_gap_eV": 1.68, "growth_for_these_energies": {"chemical_potentials_from_elements_at_0_K_eV": {"Cr": -7.72, "Mg": -5.95}, "in_equilibrium_with": ["the phases into which the crystal would decompose, in its place", "solid MgO from the Materials Project", "solid MgCrO₄ from the Materials Project"]}, "unpaired_electrons": {"+2": 2, "+1": 3}}, "structure": {"origin_choice": 2, "cell": {"a": 5.368, "c": 9.313}, "sites": [["Cu", "8c", 0, 0, 0], ["Mg", "4b", 0, 0.25, 0.625], ["O", "16f", 0.1569, 0.0468, 0.8272]], "relaxed_in": "r²SCAN", "starting_structure": "a calculated one from the Alexandria database"}, "ground_state": {"method": "r²SCAN", "program": "our DFT code", "energy_above_hull_meV_per_atom": 12, "magnetic_order": "none"}, "notes_on_the_results": {"notes": ["Aligned by the mean electrostatic potential, HSE06's valence-band top lies 0.93 eV below r²SCAN's, and its conduction-band bottom 0.33 eV above r²SCAN's, whose gap is 0.86 eV with the supercell's settings. Unless it is said below, a deep level stays put while those edges move, so its depth changes by that edge's shift.", "The formation energies and levels are from single points in our DFT code with r²SCAN, at the same k-point, on the structures that VASP relaxed: the perfect cell's and the defect's at charges of +4, +3, +2 and +1. The elements' energies are our DFT code's too, as the chemical potentials are. The structures, the spins, the orbitals that decide which states count, the band masses and the relaxation that follows a capture are VASP's. So are r²SCAN's own gap and band edges above. Any other structure's energy is VASP's, plus the two codes' difference at the nearest of those charges.", "The level (+1/0) isn't given: a further electron may well be held like the one before it, but this method can't show how deeply. It isn't known whether the defect can turn negative. At a charge of +1 the electron has a wide orbital made of the band's own states, so that electron's energy is counted from the conduction-band bottom, and moves with it from r²SCAN to HSE06. It isn't clear whether one of its orbitals shifts with a band edge from r²SCAN to HSE06, which leaves its level (+3/+2) unsettled.", "At a charge of +3, with one unpaired electron and 63% of the atoms' spin on one Cr, it has 8 O at 1.98 to 2.20 Å, where Mg had 8 O at 2.19 to 2.33 Å. At a charge of +2, with two unpaired electrons and 79% of the atoms' spin on one Cr, it has 7 O at 1.98 to 2.51 Å, where Mg had 8 O at 2.19 to 2.33 Å (of which 1 O is now 2.55 Å away), and lies 0.3 Å off the site. At a charge of +1, with three unpaired electrons and 65% of the atoms' spin on one Cr, it has 8 O at 1.97 to 2.51 Å, where Mg had 8 O at 2.19 to 2.33 Å.", "By these energies the crystal can't form from O₂ at 1000 K and 1 bar (−1.10 eV for O), so, of the growths that its competing phases allow, the one that needs the least of that gas is taken, whether or not it is the best. These energies put the crystal 10 meV per atom above its competing phases of other formulas, which is within the functional's error, so it is taken as level with them, which narrows the chemical potentials' range or fixes them.", "The following capture's numbers are only for information, and aren't settled, since a carrier has a wide orbital, which so small a cell confines. At a charge of +1 the defect can capture a hole from the valence-band top, which frees 1.72 eV. The atoms then move, by 0.6 amu^½ Å in mass-weighted distance, and give 0.13 eV to phonons, so the emission peaks at 1.59 eV. Of that relaxation, 0.08 eV is the correction for the cell's size, mostly for the ions' polarisation beyond it. The motion and its forces are only those within the cell. They relax too little within the cell for the phonons' energy to be told from noise, but by a classical estimate the band is 0.19 eV wide at half its height at 300 K. As it came, that energy is 48 meV, for a Huang–Rhys factor of 2.7, which is only for information. The two states' parabolas cross 4.9 eV up, which is the classical barrier to capture without light. Any error in HSE06's gap passes into these energies.", "Where Cr has a partly filled d or f shell, its levels are less sure, since r²SCAN misplaces such a shell. At a charge of +4 a state with two unpaired electrons lay lowest in PBEsol, but had some of its charge in a band. So the one that was kept, with no unpaired electrons, may be an excited state, and that charge more stable than it seems.", "These further numbers aren't settled. A state at a charge of 0 isn't counted, since some of the charge is in a band. If it is counted, then by r²SCAN's own states, at +4, +3, +2, +1 and 0, (+1/0) lies 0.04 eV below the conduction-band bottom. A carrier in a wide orbital is counted from its band edge there, and moves with it from r²SCAN to HSE06. The energy of so spread an electron depends on the cell. At its one k-point, the perfect crystal's lowest empty level lies 0.14 eV above the conduction-band bottom.", "The energy at a charge of +3 turns on whether one of its orbitals shifts with a band edge from r²SCAN to HSE06, so neither that nor its levels are settled. Whether a charge more positive than +2 is stable isn't known, since that turns on an energy that this method can't give.", "These numbers aren't settled, and are only for information. With the Fermi level at the valence-band top, the formation energy came out at −0.50 eV at a charge of +4, −0.72 eV at +3 and 3.29 eV or less at 0. A bound isn't a run's energy, but that of the next charge with a weakly bound carrier added. Counted from the valence-band top, the runs put the level (+3/+2) at 0.28 eV.", "With the Fermi level less than 0.22 eV above the valence-band top its energy is below zero, so it would form until it had pushed the Fermi level back."]}, "run_times": {"this_property": ["Our DFT code, r²SCAN single point (14 atoms, 75 k-points): 3 s on 4 vCPUs (AMD EPYC).", "Our DFT code, HSE06 single point with band energies (14 atoms, 5×5×5 k-mesh, bands at 1 k-point): 47 s on 16 vCPUs (Intel Xeon).", "Our DFT code, r²SCAN single point with band energies (14 atoms, 128 k-points, bands at 4 k-points): 4 s on 4 vCPUs (AMD EPYC).", "Our DFT code, r²SCAN DFPT Γ-point phonons, permittivity and Born charges with their ground state (14 atoms, 6×6×6 k-mesh, further k-points of its own for the field's response): 47 s on 16 vCPUs (AMD EPYC).", "pydefect, finite-size charge corrections, 28 runs: 2 to 3 s each on 4 vCPUs, summing to 64 s.", "Our DFT code, r²SCAN single point, 5 runs (84 atoms, 1 k-point): from 27 s (charged cell) to 2.8 min (spin-polarised, charged cell) on 4 vCPUs (Intel Xeon), summing to 6.0 min.", "Its runs, timed or not, include those on the perfect crystal, and any on an element, but not those behind its hull of competing phases."]}}